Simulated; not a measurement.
{"formula": "LiTl(CO3)2", "space_group": "R-3", "property": "relaxed structure and formation energy", "method": {"name": "r²SCAN", "program": "our DFT code", "known_error": "On oxides and halides in our tests, it missed measured formation enthalpies by 0.07 eV per atom and volumes by 1% on average. Its competing phases and elements may have used any of our builds. Put on one zero, their energies agreed within 0.13 meV per atom in nine of ten, but about one magnetic run in fifty ended in another state."}, "notes": ["A learned potential took the relaxation's first steps, and DFT finished it. No distortion of lower symmetry was looked for, except any that an order of spins or orbitals brings, so the crystal may be unstable against one.", "The values with spin–orbit coupling rest on a further run, with no atom moved. All the others leave it out. In our tests on six compounds, our DFT code and VASP differed by 0.01 eV per atom on average in the coupling's effect on the formation energy.", "The hull is built from a list of measured and predicted phases of these elements, in the same method. Most of those were relaxed by a learned potential and then loosely by DFT, which in a few left the potential's cell as it was.", "Without spin–orbit coupling, which lowers free atoms of Tl, Pb, Bi and Po, the cohesive energy is too high.", "The formation energy is relative to bcc Li, hcp Tl, graphite and O₂ molecules.", "Our list of phases has no other structure of this formula, so none was compared.", "The gap in r²SCAN is typically 20 to 30% too narrow, by our tests."], "structure": {"cell": {"a": 4.809, "c": 15.509}, "sites": [["Li", "3a", 0, 0, 0], ["Tl", "3b", 0, 0, 0.5], ["C", "6c", 0, 0, 0.2509], ["O", "18f", 0.0243, 0.2786, 0.7489]], "relaxed_in": "r²SCAN", "before_relaxation": {"source": "a calculated one from the Alexandria database", "space_group": "R-3", "cell": {"a": 4.888, "c": 15.885}, "sites": [["Li", "3a", 0, 0, 0], ["Tl", "3b", 0, 0, 0.5], ["C", "6c", 0, 0, 0.2502], ["O", "18f", 0.0232, 0.2764, 0.7494]]}}, "values": {"formation_energy_eV_per_atom": -1.473, "energy_above_hull_meV_per_atom": 0, "cohesive_energy_eV_per_atom": 5.07, "band_gap_eV": 2.33, "gap_is_direct": false, "least_direct_gap_eV": 3.24, "density_g_per_cm3": 5.31, "volume_Å3_per_atom": 10.35, "magnetic_order": "none", "formation_energy_with_spin_orbit_eV_per_atom": -1.461, "band_gap_with_spin_orbit_eV": 2.34, "least_direct_gap_with_spin_orbit_eV": 3.25, "dimensions_of_bonding": 3, "is_polar": false, "nearest_neighbours_Å": {"C–O": 1.29, "Li–O": 2.13, "Tl–O": 2.28}, "neighbours": {"Li": "6 O at 2.13 Å [LiO₆ octahedron]", "Tl": "6 O at 2.28 Å [TlO₆ octahedron]", "C": "3 O at 1.29 Å", "O": "1 C at 1.29 Å, 1 Li at 2.13 Å and 1 Tl at 2.28 Å"}, "shortest_distances_of_other_pairs_Å": {"Li–Tl": 3.79}, "lowest_mixture_of_other_formulas": [{"formula": "TlCO3", "space_group": "R-3", "share_of_atoms": 0.5, "formation_energy_eV_per_atom": -1.217, "structure_is_by_analogy": true}, {"formula": "Li2CO3", "space_group": "C2/c", "share_of_atoms": 0.3, "formation_energy_eV_per_atom": -2.024, "structure_is_from": "the Materials Project"}, {"formula": "CO2", "space_group": "Pa-3", "share_of_atoms": 0.15, "formation_energy_eV_per_atom": -1.365, "structure_is_from": "the Materials Project"}, {"formula": "O2", "space_group": "C2/m", "share_of_atoms": 0.05, "formation_energy_eV_per_atom": -0.028, "structure_is_from": "the Materials Project"}], "energy_above_that_mixture_meV_per_atom": -51}, "notes_on_the_results": {"notes": ["Through its 6 O, Li shares corners with 6 Tl and 6 C. Through its 6 O, Tl shares corners with 6 Li and 6 C. Through its 3 O, C shares corners with 3 Li and 3 Tl.", "The relaxed crystal is itself among the listed phases, one from Alexandria.", "No moments survive from a start with parallel spins.", "The band gap is indirect, from the zone-boundary point k = (0, 0.5, 1) to the zone-boundary point k = (0, 0, 1.5). The least direct gap lies at a point near k = (0.36, −0.09, 0.11). Here k is in the reciprocal axes of the conventional cell."]}, "run_times": {"relaxation_and_ground_state": ["The learned potential PET-MAD, first guess at the structure, which DFT may not use (10 atoms): 13 s on 4 vCPUs (AMD EPYC).", "Our DFT code, r²SCAN single point, 3 runs (10 atoms): from 3 s (4×4×4 k-mesh) to 7 s (432 k-points) on 4 vCPUs, summing to 15 s.", "Our DFT code, r²SCAN relaxation (10 atoms, 98 k-points, 5 steps): 7 s on 4 vCPUs (Intel Xeon).", "Our DFT code, r²SCAN single point with band energies, 2 runs (10 atoms, 98 k-points): 8 s (bands at 139 k-points) and 10 s (bands at 79 k-points) on 4 vCPUs (AMD EPYC).", "Our DFT code, r²SCAN+SOC single point with band energies (10 atoms, 4×4×4 k-mesh, bands at 10 k-points): 6 s on 4 vCPUs (AMD EPYC).", "Together these used 3.9 vCPU-minutes."]}}